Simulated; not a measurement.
{"formula": "Ag5Au3S4", "space_group": "P1", "property": "elastic stiffness", "method": {"name": "r²SCAN, from the stresses under strains of about 1% with the atoms relaxed, at 0 K", "program": "dft", "known_error": "In our tests of r²SCAN on semiconductors and insulators without moments, the bulk modulus was typically 6% from the measured one (167 crystals), and the shear modulus 4%, mostly too high (57)."}, "notes": ["The constants are the independent ones, in Voigt's notation, with x along a and y in the plane of a and b.", "The first three moduli are a polycrystal's, as Hill's means of Reuss's and Voigt's bounds, and they give the sound speeds and the Debye temperature. The hydrostatic bulk modulus is a single crystal's, in the limit of zero pressure. The minimum conductivity is Cahill's estimate of what vibrations alone would carry in the same solid fully disordered, at high temperature, and isn't the crystal's.", "An elastically stable crystal can still have unstable vibrations.", "The values leave out spin–orbit coupling.", "The remaining notes are on the crystal's structure and ground state.", "r²SCAN puts Cu's and Ag's filled d levels too high, so such a compound's gap is typically 0.6 to 1.1 eV too narrow, and can close."], "caution": "Some of these results are doubtful; see the notes after them.", "values": {"bulk_modulus_GPa": 50.2, "shear_modulus_GPa": 9.0, "young_modulus_GPa": 25.6, "poisson_ratio": 0.42, "elastically_stable": true, "elastic_constants_GPa": {"C11": 72.4, "C12": 46.8, "C13": 54.9, "C22": 50.8, "C23": 52.5, "C33": 71.1, "C44": 17.0, "C55": 13.9, "C66": 14.7, "C14": 6.1, "C15": -3.0, "C16": 0.2, "C24": 4.5, "C25": -8.0, "C26": -3.3, "C34": 4.0, "C35": -4.0, "C36": -4.6, "C45": -5.4, "C46": -9.8, "C56": 5.4}, "density_g_per_cm3": 8.3, "hydrostatic_bulk_modulus_GPa": 44.6, "bulk_modulus_bounds_GPa": [44.6, 55.9], "shear_modulus_bounds_GPa": [6.3, 11.8], "universal_anisotropy_index": 4.6, "bulk_over_shear_modulus": 5.55, "young_moduli_along_x_y_z_GPa": [23.3, 8.7, 13.4], "linear_compressibilities_along_x_y_z_per_TPa": [3.03, 26.6, -7.16], "longitudinal_sound_speed_km_per_s": 2.74, "transverse_sound_speed_km_per_s": 1.04, "mean_sound_speed_km_per_s": 1.18, "debye_temperature_K": 128, "minimum_lattice_thermal_conductivity_W_per_m_K": 0.35}, "structure": {"cell": {"a": 4.853, "b": 5.395, "c": 10.101, "alpha": 93.04, "beta": 107.06, "gamma": 93.33}, "sites": [["Ag", "1a", 0, 0, 0], ["Ag", "1a", 0.1935, 0.257, 0.6865], ["Ag", "1a", 0.4726, 0.3396, 0.3743], ["Ag", "1a", 0.6096, -0.0032, 0.1691], ["Ag", "1a", 0.731, 0.4851, 0.0319], ["Au", "1a", 0.163, 0.7879, 0.2746], ["Au", "1a", 0.5572, 0.7282, 0.7748], ["Au", "1a", 0.8606, 0.765, 0.5306], ["S", "1a", 0.2845, 0.4856, 0.1308], ["S", "1a", 0.4328, 0.046, 0.9049], ["S", "1a", 0.7073, 0.4352, 0.639], ["S", "1a", 0.989, 0.0786, 0.4055]], "relaxed_in": "r²SCAN", "starting_structure": "a calculated one from the Alexandria database"}, "ground_state": {"method": "r²SCAN", "program": "dft", "energy_above_hull_meV_per_atom": 28, "magnetic_order": "none"}, "notes_on_the_results": {"notes": ["The crystal is so anisotropic that its polycrystal's shear modulus, and what follows from that, is only a rough guide.", "The remaining notes are on the crystal's structure and ground state.", "The crystal's relaxation moved far from the starting structure."]}, "run_times": {"this_property": ["r²SCAN relaxation in a fixed cell for the elastic constants, 13 runs (12 atoms, 240 k-points): from 29 s (3 steps) to 2.5 min (4 steps) on 16 vCPUs, summing to 14 min.", "r²SCAN single point for the elastic constants (12 atoms, 240 k-points): 28 s on 16 vCPUs (Intel Xeon).", "Together these used 3.8 vCPU-hours."]}}